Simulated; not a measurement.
{"formula": "Yb2(C3H2O6)3·6H2O", "space_group": "R32", "property": "electric field gradients and quadrupole couplings", "method": {"name": "r²SCAN+rVV10", "program": "dft", "known_error": "In our tests on 74 crystals, none a known magnet or with a U, 83 quadrupole couplings lay typically 10% from the measured ones, but small ones can be far off, and in four salts with nearly degenerate d orbitals Fe's Mössbauer splittings were mostly 1.6 to 3 times too large."}, "notes": ["The gradients are for atoms at rest. Vzz is the tensor's principal value of largest size. A coupling is the size of eQVzz/h, for the isotope's tabulated quadrupole moment Q (Stone, IAEA, INDC(NDS)-0833, 2021). A site's number counts its element's sites in the structure's order.", "Spin–orbit coupling is left out, which can move the gradients at and beside Yb. In our tests it moved some heavy elements' by next to nothing, and Bi's in Bi₂Se₃ by over half.", "Our tests had no ²H. Where water or a CH₃, NH₃ or NH₄ group turns, a measured coupling is an average, and can be far smaller.", "The remaining notes are on the crystal's structure and ground state.", "r²SCAN binds trivalent Yb too weakly, by about 0.6 eV for each Yb atom beyond its usual error, and divalent YbCl₂ by 0.4, in our tests against measurement. It also puts Yb's filled 4f levels too high, which narrows the gap of a compound of divalent Yb or closes it.", "Beside the open 4f shell of trivalent Ce, Eu or Yb, the gap in r²SCAN+rVV10 usually opens at the 4f levels, and was 4 to 8 times too narrow in our tests on five oxides.", "r²SCAN+rVV10 can choose the wrong magnetic order, or give one to a crystal that really has none."], "caution": "Some of these results are doubtful; see the notes after them.", "values": {"sites": {"Yb": {"Vzz_1e21_V_per_m2": null}, "H1": {"Vzz_1e21_V_per_m2": 2.42, "asymmetry": 0.21, "isotope": "2H", "quadrupole_coupling_size_MHz": 0.167, "highest_NQR_line_MHz": 0.134}, "H2": {"Vzz_1e21_V_per_m2": 3.78, "asymmetry": 0.12, "isotope": "2H", "quadrupole_coupling_size_MHz": 0.261, "highest_NQR_line_MHz": 0.204}, "H3": {"Vzz_1e21_V_per_m2": 3.14, "asymmetry": 0.15, "isotope": "2H", "quadrupole_coupling_size_MHz": 0.217, "highest_NQR_line_MHz": 0.171}, "C1": {"Vzz_1e21_V_per_m2": -3.3, "asymmetry": 0.8}, "C2": {"Vzz_1e21_V_per_m2": 3.73, "asymmetry": 0.25}, "O1": {"Vzz_1e21_V_per_m2": -14.6, "asymmetry": 0.66, "Vzz_axis": "at 90° to the line to its nearest atom, an H", "isotope": "17O", "quadrupole_coupling_size_MHz": 9.01, "highest_NQR_line_MHz": 2.52}, "O2": {"Vzz_1e21_V_per_m2": -12.2, "asymmetry": 0.6, "Vzz_axis": "at 88° to its shortest bond (to C)", "isotope": "17O", "quadrupole_coupling_size_MHz": 7.57, "highest_NQR_line_MHz": 2.14}, "O3": {"Vzz_1e21_V_per_m2": 15.5, "asymmetry": 0.92, "Vzz_axis": "at right angles to c", "isotope": "17O", "quadrupole_coupling_size_MHz": 9.58, "highest_NQR_line_MHz": 2.57}, "O4": {"Vzz_1e21_V_per_m2": -11.3, "asymmetry": 0.7, "Vzz_axis": "at 89° to its shortest bond (to C)", "isotope": "17O", "quadrupole_coupling_size_MHz": 6.99, "highest_NQR_line_MHz": 1.94}}}, "structure": {"cell": {"a": 9.512, "c": 20.134}, "sites": [["Yb", "6c", 0, 0, 0.2339], ["H", "18f", 0.0308, 0.1937, 0.6437], ["H", "18f", 0.0839, 0.241, 0.8674], ["H", "18f", 0.0712, 0.5109, 0.7945], ["C", "9d", 0.534, 0, 0], ["C", "18f", 0.0201, 0.6419, 0.0613], ["O", "18f", 0.0161, 0.1809, 0.1551], ["O", "18f", 0.0397, 0.7722, 0.7616], ["O", "18f", 0.0517, 0.1961, 0.3195], ["O", "18f", 0.0581, 0.5688, 0.2618]], "relaxed_in": "r²SCAN+rVV10", "starting_structure": "a measured one from the Crystallography Open Database"}, "ground_state": {"method": "r²SCAN+rVV10", "program": "dft", "energy_above_hull_meV_per_atom": 62, "magnetic_order": "ferromagnetic", "kind_of_order_is_decided_in_this_method": false}, "notes_on_the_results": {"notes": ["In 10²¹ V/m², Vzz comes out as −4.63 (asymmetry 0.11) at Yb. That isn't given as a value, since the f shell may be partly filled, and this calculation can't be relied on for which of its orbitals are filled.", "By Löwdin's projections, O1's p orbital along the axis of Vzz holds 1.92 electrons, and the two across it 1.56 each on average; O2's p orbital along the axis of Vzz holds 1.80 electrons, and the two across it 1.51 each on average; O3's p orbital along the axis of Vzz holds 1.34 electrons, and the two across it 1.77 each on average. These counts move charge from anions to cations, so they compare only between sites with like neighbours, and to about 0.03 electron. In our tests such counts followed large changes of a gradient, but not always those of about 10%.", "The gradients are those of the magnetic state, whose order, uneven filling of the orbitals or slight distortion can give a site a gradient or an asymmetry that the structure's symmetry forbids. Where it makes a site's atoms differ, the largest is given. Vzz runs from +2.33 to +2.42 at H1. An NQR line leaves out the hyperfine field of that order, which would split it.", "Where the asymmetry is near 1, Vzz's sign and axis say little.", "The remaining notes are on the crystal's structure and ground state.", "The magnetic order is undecided, since the lowest states are too close to rank with confidence.", "A distortion to a lower symmetry shifts atoms by up to 0.02 Å, which is averaged out in the structure that is given."]}, "run_times": {"this_property": ["r²SCAN+rVV10 single point with electric field gradients (106 atoms, 48 k-points, spin-polarised): 31 min on 16 vCPUs (AMD EPYC).", "r²SCAN+rVV10 single point (106 atoms, 48 k-points, spin-polarised): 26 min on 16 vCPUs (AMD EPYC).", "Together these used 15 vCPU-hours."]}}